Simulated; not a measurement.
{"material": "amorphous TiO₂", "defect": "Eu in place of Ti", "method": "These results are calculated by density functional theory, in the hybrid HSE06 unless a key names another functional. The film is modelled by 6 periodic cells, with no surface, which were chosen from 8 for a low energy and a wide gap. First the learned potential PET-MAD-S 1.6 quenched them from the melt at about 50 K/ps, with springs to keep hot anions from pairing. r²SCAN then aged each by keeping whichever of over 100 local disturbances lowered it, and r²SCAN+rVV10 relaxed it to zero stress. Plain r²SCAN then relaxed its atoms once more. Each site is a random Ti atom of a cell. The film only relaxes about the defect, and isn't melted or annealed with it, so an impurity that was there during growth may be bonded otherwise. Our plane-wave PAW DFT code relaxed each charge at fixed volume and spin, first in r²SCAN (500 eV) from distorted starts and from the neighbouring charges' structures, and then in HSE06 (450 eV) from the best of those, at Γ. Spin–orbit coupling and zero-point motion are left out. Charged cells have Kumagai and Oba's correction, and vertical levels that of Gake et al., both in our own code, with the film's dielectric constants from perturbation theory in r²SCAN, at Γ in one to three of its cells.", "known_error": "In our tests, mostly on vacancies, H and main-group guests in oxides and nitrides, a site's thermodynamic level in HSE06 moved by 0.05 eV in VASP at the same structures (root mean square), by 0.2 in a cell four times as large, and by 0.2 with 60% more starts, which moved a mean of six sites by 0.1. Most hardly moved, and a few by 1 eV or more. Those starts moved HSE06's vertical levels by 0.4 eV, and formation energies in both HSE06 and r²SCAN by 0.2, apart from two sites in Si₃N₄. Where we compared them, HSE06's gaps of such cells lay from about 1.5 eV under measured ones (SiO₂ and AlN) to about 1 over (Nb₂O₅), so whether a level near an edge is in a real film's gap isn't settled.", "check_against_measurements": "In HSE06, eleven vertical levels in amorphous oxides were 0.9 eV from measured absorption, photoemission and detrapping energies (root mean square), which misses our bar of 0.6, though an absorption also has the attraction that these leave out. The error in a change was 1.2 eV, against 2.1 for predicting none. HSE06's thermodynamic levels in two silicate glasses failed against redox potentials in melts: under 80% of pairs were in order, and changes were worse than predicting none. A melt compensates each charge and these cells don't, and the errors follow the defect's charge, by about 1 eV for each unit.", "warnings": ["Where a relaxed state has an unpaired hole on the film's anions, its spin was only tried parallel to the 4f shell's."], "definitions": "A level is the Fermi level at which two relaxed charges are equal in energy, whatever barrier lies between them. A vertical level keeps the atoms of its first charge, and has no attraction between electron and hole. Each method's edges are its own highest filled and lowest empty levels of the same cell with nothing added. They can be tail states, and they and the film's own traps can lie on the miscoordinated atoms that a fast quench leaves. U is the level at which a charge gains an electron less that at which it loses one. It is given only at sites where every carrier is on or beside the defect, and the spin on the Eu changes in both steps with no bond between anions made or broken, so its mean needn't be the difference of the mean levels. A carrier counts as spread if under about half of it lies in a sphere of 15 atoms' volume. So small a cell can't hold a shallow, hydrogen-like state. A state with no unpaired electron is spin-restricted. Each method has its own state of each charge, which is the lowest that it found, except that one with a spread carrier has to be 0.7 eV lower to count, and one with a carrier trapped elsewhere 0.5 eV. Charges that weren't tried can be lower, as the film itself can trap further carriers. A bond is any contact within 0.45 Å of the covalent radii's sum that no third atom bridges at over 80°. Formation energies have the Fermi level at the method's own valence edge, and exchange atoms with distorted bcc Eu and ω-Ti. They leave out what the glass itself gained, where undoing the defect shows a gain. If the Eu held all the change, its formal valence would be the charge plus 4. An atom's spin or share is that in its Voronoi cell.", "charges_tried": ["0", "−1", "−2"], "site": "4 of 6", "place_angstrom": [7.01, 7.44, 2.92], "bonds_of_the_Ti_that_was_there_in_r2scan": "O at 1.84, O at 1.90, O at 1.92, O at 1.99, O at 2.02, O at 2.19 Å", "the_host_cells_atoms_by_number_of_bonds_in_r2scan": {"O": {"2": 16, "3": 46, "4": 10}, "Ti": {"4": 2, "5": 7, "6": 22, "7": 5}}, "structure_before_relaxing_made_from_the_r2scan_host": {"lattice_angstrom": [[10.589, 0.21, 0.247], [0.209, 10.843, 0.093], [0.248, 0.098, 10.787]], "positions_angstrom": {"O1": [4.36, 4.48, 0.69], "O2": [4.4, 3.55, 3.91], "O3": [6.6, 5.68, 9.8], "O4": [8.26, 1.69, 6.59], "O5": [0.23, 1.23, 9.55], "O6": [7.53, 3.65, 0.26], "O7": [5.27, 7.75, 9.95], "O8": [6.3, 8.4, 4.4], "O9": [2.71, 1.0, 9.96], "O10": [9.65, 1.86, 1.42], "O11": [5.15, 6.38, 3.42], "O12": [9.17, 4.1, 5.79], "O13": [9.73, 1.47, 4.36], "O14": [2.16, 7.64, 7.29], "O15": [6.7, 1.44, 4.33], "O16": [5.92, 8.26, 1.43], "O17": [1.65, 4.91, 0.65], "O18": [1.21, 3.0, 5.16], "O19": [9.97, 8.36, 7.82], "O20": [5.02, 11.01, 8.32], "O21": [1.53, 2.36, 2.55], "O22": [9.52, 4.67, 0.93], "O23": [6.15, 6.33, 6.13], "O24": [5.36, 10.74, 5.59], "O25": [3.48, 8.51, 4.7], "O26": [8.58, 3.46, 3.26], "O27": [1.55, 10.95, 1.4], "O28": [8.72, 2.81, 9.04], "O29": [8.7, 8.13, 2.75], "O30": [2.65, 4.91, 3.05], "O31": [4.94, 8.17, 7.07], "O32": [1.84, 6.01, 9.26], "O33": [10.25, 10.26, 3.14], "O34": [4.23, 5.68, 8.46], "O35": [10.91, 2.48, 7.53], "O36": [5.1, 2.55, 6.89], "O37": [10.17, 9.68, 0.49], "O38": [9.34, 7.13, 9.93], "O39": [0.26, 6.91, 0.8], "O40": [6.67, 3.71, 5.25], "O41": [6.74, 1.2, 0.63], "O42": [2.88, 9.31, 10.65], "O43": [2.73, 1.71, 7.47], "O44": [11.11, 8.79, 5.41], "O45": [5.82, 2.89, 9.52], "O46": [7.45, 5.16, 7.65], "O47": [3.3, 1.69, 4.91], "O48": [8.9, 10.67, 8.82], "O49": [8.42, 9.99, 5.31], "O50": [7.3, 6.3, 1.31], "O51": [4.2, 1.84, 1.37], "O52": [4.95, 10.31, 0.23], "O53": [2.67, 10.22, 6.71], "O54": [0.58, 3.67, 9.79], "O55": [10.02, 5.3, 8.28], "O56": [1.89, 4.13, 7.5], "O57": [6.98, 10.3, 2.7], "O58": [10.8, 6.26, 3.55], "O59": [3.26, 3.32, 9.47], "O60": [7.68, 5.84, 3.73], "O61": [0.97, 5.72, 5.89], "O62": [1.43, 8.18, 2.59], "O63": [10.82, 11.07, 6.74], "O64": [1.62, 10.93, 4.31], "O65": [6.15, 3.85, 2.23], "O66": [8.93, 6.74, 6.02], "O67": [0.88, 9.55, 8.85], "O68": [3.35, 6.85, 1.35], "O69": [7.35, 7.69, 8.48], "O70": [3.64, 5.91, 5.79], "O71": [7.95, 9.17, 10.67], "O72": [3.68, 9.83, 2.31], "Ti73": [6.67, 10.25, 0.93], "Ti74": [4.72, 7.19, 5.14], "Ti75": [4.5, 4.93, 2.55], "Ti76": [3.33, 4.97, 10.17], "Ti77": [9.33, 1.34, 7.91], "Ti78": [10.54, 7.0, 5.12], "Ti79": [0.19, 1.1, 2.45], "Ti80": [3.29, 0.39, 0.86], "Ti81": [7.06, 7.41, 10.6], "Ti82": [7.59, 5.26, 5.56], "Ti83": [10.26, 8.7, 2.05], "Ti84": [9.67, 3.01, 10.75], "Ti85": [5.87, 6.61, 8.03], "Ti86": [2.47, 3.14, 3.86], "Ti87": [4.48, 9.92, 6.96], "Ti88": [1.69, 1.22, 5.97], "Ti89": [2.62, 5.83, 7.33], "Ti90": [1.63, 6.22, 1.99], "Ti91": [8.24, 2.57, 4.84], "Ti92": [4.11, 8.37, 0.59], "Ti93": [1.15, 9.03, 7.07], "Ti94": [7.24, 4.03, 9.18], "Ti95": [2.43, 9.41, 3.56], "Ti96": [5.74, 2.72, 0.76], "Ti97": [8.95, 6.79, 8.0], "Ti98": [1.48, 10.5, 10.35], "Ti99": [6.82, 10.24, 4.49], "Ti100": [10.8, 4.31, 6.84], "Ti101": [9.6, 9.2, 9.55], "Ti102": [10.9, 5.87, 10.48], "Ti103": [1.59, 2.42, 8.87], "Ti104": [5.2, 2.29, 5.07], "Ti105": [4.44, 1.93, 8.4], "Ti106": [10.11, 10.49, 5.02], "Ti107": [7.96, 4.62, 2.05], "Eu108": [7.01, 7.44, 2.92]}}, "gap_in_hse06_ev": 4.23, "gap_in_r2scan_ev": 2.96, "levels": [{"charges": "0/−1", "above_valence_edge_in_hse06_ev": 1.36, "below_conduction_edge_in_hse06_ev": 2.88, "above_valence_edge_in_r2scan_ev": 0.61, "notes_on_hse06": ["Here a carrier lies mainly on the film's atoms beyond the defect's first neighbours at charge 0, in a trap that the film has anyway or that the defect made."]}, {"charges": "−1/−2", "above_valence_edge_in_hse06_ev": 4.01, "below_conduction_edge_in_hse06_ev": 0.23, "above_valence_edge_in_r2scan_ev": 2.61}], "vertical_levels": [{"from_charge": "−2", "to_charge": "−1", "above_valence_edge_in_hse06_ev": 3.24, "below_conduction_edge_in_hse06_ev": 1.0}], "states_in_hse06": [{"charge": "0", "unpaired_electrons": 7, "carriers": "some trapped elsewhere in the film", "lowest_of_the_charges_tried_at_fermi_levels": "below 1.36 eV", "formation_energy_in_r2scan_ev": 2.48, "bonds_of_the_added_Eu": "O at 2.23, O at 2.23, O at 2.27, O at 2.29, O at 2.35, O at 2.39, O at 2.40 Å", "atoms_with_most_spin": [{"atom": "Eu108", "spin": 6.0}, {"atom": "O58", "spin": 0.83, "from_the_added_atom_angstrom": 4.1, "bonds": "Ti at 1.94, Ti at 2.04 Å"}, {"atom": "O61", "spin": 0.13, "from_the_added_atom_angstrom": 5.2, "bonds": "Ti at 1.83, Ti at 1.84 Å"}], "other_minima": [{"uncorrected_energy_over_this_in_hse06_ev": 0.07, "unpaired_electrons": 7}, {"uncorrected_energy_over_this_in_hse06_ev": 0.72, "unpaired_electrons": 7, "carriers": "on or beside the defect"}], "unpaired_electrons_tried_in_either_method": [7], "starts": {"HSE06": 4, "r²SCAN": 10}, "largest_force_ev_per_angstrom": 0.024, "relaxed_positions_of_atoms_that_moved_over_0.15_angstrom": {"O1": [4.34, 4.34, 0.81], "O5": [0.44, 1.47, 9.54], "O7": [5.32, 7.73, 9.65], "O8": [6.08, 8.64, 4.72], "O9": [3.0, 0.92, 10.05], "O12": [9.06, 4.05, 5.63], "O14": [1.92, 7.56, 7.29], "O16": [5.83, 8.05, 1.16], "O19": [9.9, 8.65, 7.79], "O24": [5.36, 10.95, 5.68], "O25": [3.44, 8.58, 4.88], "O26": [8.54, 3.27, 3.14], "O29": [9.37, 7.99, 3.22], "O33": [10.44, 10.32, 3.14], "O35": [10.82, 2.59, 7.4], "O36": [5.02, 2.45, 7.02], "O37": [10.32, 9.69, 0.49], "O38": [9.68, 7.14, 9.8], "O39": [0.33, 6.88, 0.94], "O45": [5.74, 2.78, 9.64], "O46": [7.08, 4.85, 7.61], "O48": [8.99, 10.86, 9.0], "O50": [7.62, 6.32, 1.18], "O51": [4.33, 1.79, 1.52], "O52": [4.94, 10.19, 0.35], "O54": [0.32, 3.94, 9.55], "O55": [9.82, 5.36, 7.83], "O56": [1.76, 4.32, 7.34], "O57": [7.05, 9.95, 2.69], "O58": [10.84, 5.99, 3.43], "O59": [3.11, 3.38, 9.44], "O60": [7.74, 5.59, 3.76], "O61": [0.72, 5.75, 5.39], "O62": [1.63, 8.11, 2.65], "O66": [8.82, 6.89, 5.91], "O67": [0.94, 9.7, 8.82], "O68": [3.32, 6.73, 0.94], "O69": [7.45, 7.49, 8.47], "O72": [3.69, 10.07, 2.62], "Ti75": [4.62, 4.82, 2.7], "Ti76": [3.37, 4.97, 10.32], "Ti78": [10.24, 7.2, 4.82], "Ti80": [3.36, 0.38, 1.03], "Ti82": [7.49, 5.14, 5.56], "Ti83": [10.57, 8.77, 2.08], "Ti89": [2.67, 5.88, 7.49], "Ti90": [1.82, 6.15, 1.92], "Ti92": [4.16, 8.27, 0.23], "Ti95": [2.45, 9.46, 3.71], "Ti97": [9.11, 7.0, 7.88], "Ti98": [1.68, 10.64, 10.28], "Ti100": [10.72, 4.46, 6.5], "Ti101": [9.69, 9.37, 9.61], "Ti103": [1.47, 2.76, 8.66], "Ti104": [5.15, 2.16, 5.23], "Ti105": [4.29, 1.8, 8.53], "Eu108": [7.07, 7.59, 3.02]}}, {"charge": "−1", "unpaired_electrons": 6, "carriers": "on or beside the defect", "lowest_of_the_charges_tried_at_fermi_levels": "above 1.36 eV and below 4.01 eV", "formation_energy_in_r2scan_ev": 3.08, "correction_included_in_hse06_ev": -0.18, "bonds_of_the_added_Eu": "O at 2.22, O at 2.23, O at 2.28, O at 2.30, O at 2.35, O at 2.39, O at 2.41 Å", "atoms_with_most_spin": [{"atom": "Eu108", "spin": 6.0}], "unpaired_electrons_tried_in_either_method": [6], "starts": {"HSE06": 2, "r²SCAN": 11}, "largest_force_ev_per_angstrom": 0.029, "relaxed_positions_of_atoms_that_moved_over_0.15_angstrom": {"O7": [5.34, 7.73, 9.62], "O8": [6.09, 8.62, 4.68], "O16": [5.82, 8.08, 1.14], "O19": [10.0, 8.51, 7.79], "O24": [5.35, 10.94, 5.65], "O25": [3.45, 8.62, 4.81], "O26": [8.58, 3.28, 3.18], "O29": [9.37, 7.98, 3.33], "O30": [2.8, 4.89, 3.0], "O33": [10.38, 10.33, 3.13], "O38": [9.65, 7.12, 9.83], "O39": [0.28, 6.86, 0.98], "O42": [2.94, 9.44, 10.67], "O46": [6.96, 4.78, 7.55], "O50": [7.55, 6.28, 1.17], "O54": [0.45, 3.78, 9.7], "O55": [9.57, 5.12, 8.09], "O56": [1.75, 4.22, 7.5], "O57": [7.07, 9.94, 2.67], "O58": [11.16, 6.13, 3.72], "O60": [7.71, 5.57, 3.73], "O61": [0.64, 5.94, 6.12], "O62": [1.64, 8.2, 2.58], "O66": [8.79, 6.74, 5.93], "O68": [3.27, 6.81, 0.89], "O69": [7.5, 7.43, 8.41], "O70": [3.48, 5.99, 5.84], "O72": [3.73, 10.18, 2.57], "Ti75": [4.64, 4.81, 2.66], "Ti78": [10.35, 7.12, 4.91], "Ti81": [7.13, 7.28, 10.53], "Ti83": [10.51, 8.73, 2.14], "Ti92": [4.17, 8.27, 0.2], "Ti97": [9.15, 6.87, 7.86], "Ti100": [10.7, 4.41, 6.77], "Eu108": [7.08, 7.58, 2.99]}}, {"charge": "−2", "unpaired_electrons": 7, "carriers": "on or beside the defect", "lowest_of_the_charges_tried_at_fermi_levels": "above 4.01 eV", "formation_energy_in_r2scan_ev": 5.69, "correction_included_in_hse06_ev": -0.28, "bonds_of_the_added_Eu": "O at 2.31, O at 2.33, O at 2.36, O at 2.37, O at 2.39, O at 2.44, O at 2.52 Å", "atoms_with_most_spin": [{"atom": "Eu108", "spin": 6.7}], "other_minima": [{"uncorrected_energy_over_this_in_hse06_ev": -0.45, "unpaired_electrons": 7, "carriers": "some trapped elsewhere in the film"}], "unpaired_electrons_tried_in_either_method": [7], "starts": {"HSE06": 3, "r²SCAN": 10}, "largest_force_ev_per_angstrom": 0.042, "relaxed_positions_of_atoms_that_moved_over_0.15_angstrom": {"O7": [5.32, 7.72, 9.61], "O8": [6.02, 8.66, 4.73], "O14": [2.17, 7.72, 7.41], "O16": [5.79, 8.09, 1.11], "O19": [10.0, 8.53, 7.78], "O24": [5.35, 10.97, 5.66], "O25": [3.45, 8.62, 4.83], "O26": [8.58, 3.23, 3.16], "O29": [9.49, 7.99, 3.37], "O30": [2.82, 4.86, 2.98], "O33": [10.42, 10.34, 3.13], "O38": [9.7, 7.13, 9.82], "O39": [0.3, 6.85, 0.99], "O46": [6.95, 4.77, 7.54], "O50": [7.5, 6.22, 1.12], "O54": [0.44, 3.79, 9.69], "O55": [9.58, 5.13, 8.08], "O56": [1.75, 4.21, 7.5], "O57": [7.01, 10.03, 2.66], "O58": [11.2, 6.1, 3.73], "O60": [7.77, 5.52, 3.74], "O61": [0.69, 5.93, 6.12], "O62": [1.69, 8.19, 2.58], "O68": [3.27, 6.79, 0.87], "O69": [7.51, 7.41, 8.42], "O70": [3.51, 6.0, 5.85], "O71": [8.04, 9.04, 10.7], "O72": [3.73, 10.19, 2.58], "Ti75": [4.66, 4.8, 2.65], "Ti78": [10.39, 7.13, 4.9], "Ti81": [7.1, 7.27, 10.54], "Ti83": [10.58, 8.74, 2.14], "Ti85": [5.81, 6.48, 7.99], "Ti90": [1.78, 6.16, 2.0], "Ti92": [4.16, 8.27, 0.19], "Ti95": [2.49, 9.53, 3.67], "Ti97": [9.15, 6.88, 7.87], "Ti100": [10.71, 4.41, 6.77], "Ti103": [1.57, 2.58, 8.82], "Eu108": [7.16, 7.62, 2.99]}}]}